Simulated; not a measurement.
{"formula": "CsPuTeO6", "space_group": "Imma", "property": "relaxed structure and formation energy", "method": {"name": "r²SCAN", "program": "dft", "known_error": "On compounds of Pa to Cm in our tests, with or without rVV10, it missed over 50 measured formation enthalpies by 0.07 to 0.08 eV per atom and 147 volumes by 2.2% on average."}, "notes": ["A learned potential took the relaxation's first steps, and DFT finished it. No distortion of lower symmetry was looked for, except any that an order of spins or orbitals brings, so the crystal may be unstable against one.", "The values with spin–orbit coupling rest on a further run, with no atom moved and the spins started along c. All the others leave it out. With Pa to Cm we haven't tested the coupling's effect on the formation energy against measurement, and it can differ much between functionals and between programs.", "The hull is built from a list of measured and predicted phases of these elements, in the same method. Most of those were relaxed by a learned potential and then loosely by DFT, which in a few left the potential's cell as it was.", "In our tests the cohesive energies of Th to Cm missed by up to 1 eV per atom.", "The density takes Pu's mass number as 244.", "A label such as O1 counts that element's sites, in the structure's order.", "Our list of phases has no other structure of this formula, so none was compared.", "A partly filled 5f shell has several states in r²SCAN, and a calculation can end in one that is up to 0.1 eV per atom above the lowest, with another gap and another ranking of the magnetic orders.", "The moments on plutonium are the spins alone, without the orbital moment, which opposes the spin and is usually as large or larger. The real moments on plutonium, and their order, may be quite different, or they may vanish.", "Plutonium has no stable isotope, so this crystal is radioactive.", "Its gap is called direct or indirect in the zone of the magnetic cell, which is twice as large as the crystal's primitive cell and folds its bands. r²SCAN puts the filled 5f levels of plutonium too high and the empty ones too low, so the real gap may be much wider than r²SCAN's, as it was by 1.5 to 2 eV in our tests of three dioxides.", "r²SCAN can choose the wrong magnetic order, or give one to a crystal that really has none."], "caution": "Some of these results are doubtful; see the notes after them.", "values": {"formation_energy_eV_per_atom": -2.071, "energy_above_hull_meV_per_atom": 0, "cohesive_energy_eV_per_atom": 4.65, "band_gap_eV": 0.74, "gap_is_direct": false, "least_direct_gap_eV": 0.8, "density_g_per_cm3": 6.48, "volume_Å3_per_atom": 17.11, "magnetic_order": "antiferromagnetic", "kind_of_order_is_decided_in_this_method": true, "net_moment_μB_per_formula_unit": 0.0, "formation_energy_with_spin_orbit_eV_per_atom": -2.103, "band_gap_with_spin_orbit_eV": 0.73, "dimensions_of_bonding": 3, "is_polar": false, "nearest_neighbours_Å": {"Te–O": 1.91, "Pu–O": 2.09, "Cs–O": 3.32}, "neighbours": {"Cs": "12 O (5 at 3.32, 1 at 3.36 and 6 at 3.71 Å) [6 more O at 3.95 to 3.99 Å]", "Pu": "6 O (2 at 2.09 and 4 at 2.14 Å) [PuO₆ octahedron]", "Te": "6 O (4 at 1.91 and 2 at 1.95 Å) [TeO₆ octahedron, angles 87 to 93°]", "O1": "2 Te at 1.95 Å (141° apart) and 1 Cs at 3.32 Å", "O2": "2 Pu at 2.09 Å (136° apart) and 3 Cs (1 at 3.36 and 2 at 3.71 Å)", "O3": "1 Te at 1.91 Å, 1 Pu at 2.14 Å and 2 Cs at 3.32 and 3.71 Å"}, "shortest_distances_of_other_pairs_Å": {"Pu–Pu": 3.87}, "lowest_mixture_of_other_formulas": [{"formula": "CsTe2O6", "space_group": "R-3m", "share_of_atoms": 0.5, "formation_energy_eV_per_atom": -1.29, "structure_is_from": "the Materials Project"}, {"formula": "CsPuO4", "space_group": "P2_1/c", "share_of_atoms": 0.333, "formation_energy_eV_per_atom": -2.418, "structure_is_by_analogy": true}, {"formula": "PuO2", "space_group": "Fm-3m", "share_of_atoms": 0.167, "formation_energy_eV_per_atom": -3.581, "structure_is_from": "the Materials Project"}], "energy_above_that_mixture_meV_per_atom": -24}, "structure": {"cell": {"a": 7.36, "b": 7.74, "c": 10.811}, "sites": [["Cs", "4e", 0, 0.25, 0.6172], ["Pu", "4a", 0, 0, 0], ["Te", "4c", 0.25, 0.25, 0.25], ["O", "4e", 0, 0.25, 0.3104], ["O", "4e", 0, 0.25, 0.9281], ["O", "16j", 0.2043, 0.0726, 0.1306]], "relaxed_in": "r²SCAN", "before_relaxation": {"source": "a calculated one from the Alexandria database", "space_group": "Imma", "cell": {"a": 7.462, "b": 7.815, "c": 10.926}, "sites": [["Cs", "4e", 0, 0.25, 0.618], ["Pu", "4a", 0, 0, 0], ["Te", "4c", 0.25, 0.25, 0.25], ["O", "4e", 0, 0.25, 0.3139], ["O", "4e", 0, 0.25, 0.9322], ["O", "16j", 0.2011, 0.0709, 0.1297]]}}, "notes_on_the_results": {"notes": ["Through its 6 O, Pu shares corners with 2 Pu (Pu–O–Pu 136°) and 4 Te. Through its 6 O, Te shares corners with 4 Pu and 2 Te (Te–O–Te 141°). That count leaves out Cs.", "The formation energy is relative to bcc Cs, distorted δ-Pu (not its usual form, antiferromagnetic in r²SCAN, unlike the real metal), trigonal Te and O₂ molecules.", "In its magnetic order, a distortion shifts atoms by up to 0.02 Å, which is averaged out in the structure that is given.", "Spin–orbit coupling changes the gap by at most a third, and on average narrows the direct gaps by under a third of the least one, so the bands are taken not to be inverted by it. Its band edges weren't searched for again with spin–orbit coupling, so its gap with that may be too wide."]}, "run_times": {"relaxation_and_ground_state": ["The learned potential PET-OMat, first guess at the structure, which DFT may not use (18 atoms): 8 s on 4 vCPUs (Intel Xeon).", "r²SCAN single point, 5 runs (18 atoms): from 15 s (48 k-points, light settings) to 63 s (4×4×4 k-mesh, spin-polarised, light settings) on 4 vCPUs (Intel Xeon), summing to 3.8 min.", "r²SCAN single point, 18 runs (spin-polarised): from 10 s (18 atoms, 48 k-points, light settings) to 7.5 min (36 atoms, 64 k-points) on 16 vCPUs, summing to 30 min.", "r²SCAN relaxation, 2 runs (spin-polarised, 6 steps): 79 s (18 atoms, 72 k-points) and 5.8 min (36 atoms, 32 k-points) on 16 vCPUs.", "r²SCAN single point with band energies, 3 runs (36 atoms, spin-polarised): from 2.2 min (24 k-points, bands at 11 k-points) to 8.3 min (64 k-points, bands at 37 k-points) on 16 vCPUs, summing to 15 min.", "r²SCAN+SOC single point with band energies (36 atoms, 24 k-points, bands at 11 k-points): 33 min on 16 vCPUs (Intel Xeon).", "Together these used 23 vCPU-hours."]}}